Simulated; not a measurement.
{"subject": "A step of wet etching: the Ge–Si bond of Ge(SiH₃)F₂–SiH₃, attacked in water by peracetic acid, as an oxidant, with 3 further water molecules", "context": "The cluster is a free molecule that stands for one site of SiGe, with no lattice to hold it. The etchant is met in mixtures of HF, H₂O₂ and acetic acid. Clusters and etchants are crossed systematically, so this needn't be a workable etch, and one step's rate isn't a film's etch rate.", "cluster_smiles": "[F][Ge:1]([F])([SiH3])[SiH3:2]", "etchant_smiles": "[OH:3][O:4]C(C)=O", "numbered_atoms": "1 is the centre, 2 leaves it, and 3 or an atom like it attacks, and parts from 4. Protons on N, O, S and halogens are free to move, so the names are of the starting forms.", "total_charge": 0, "method": {"search": "A learned potential (OrbMol-v2), with a correction for the solvent that we fitted to DFT, searched at random for the complexes, intermediates and saddles, with protons passing directly or by way of the other molecules. It kept only paths on which the named etchant breaks the named bond, though a water may bind the centre too, and which leave the cluster's other bonds whole. So an attack by another of the molecules, on another bond or on a capping group may be faster. Most of that search ran on a quicker network that we taught to copy the potential, which then refined the lowest. A further search sought only a 1,2-shift, in which the oxidant's O binds one end of the bond, and the other end moves on to it as the oxidant splits. All structures are closed shells, so no path by way of radicals, or of the solid's own electrons and holes, was searched.", "structures_and_vibrations": "B3LYP-D4 in PySCF, in a C-PCM continuum of water with SMD's radii (but at least 2 Å for metals), then converged the lowest candidates, followed each saddle downhill to both its ends by relaxations in short steps, and gave the vibrations, by differences of its forces. Its basis is def2-SVP on H to F, and def2-TZVP on heavier atoms without the main groups' f functions, with diffuse functions on N, chalcogens and halogens. Every structure, vibration and energy here is from DFT or beyond. ", "energies": "Final energies are single points by PySCF, in the def2-TZVPD basis with density fitting, in SMD's continuum of water at 25 °C, with SMD18's radii for Br and I and at least 2 Å for each metal. Elements past Kr have def2's scalar-relativistic core potentials, and there is no other relativity, no spin–orbit coupling and no counterpoise correction. The second continuum is C-PCM, with 1.2 times the van der Waals radii (1.32 Å for H, and at least 2.4 Å for metals) and no surface tensions. The values in a vacuum are on the same structures. There most ions with two or more negative charges don't bind their last electrons, which only the basis holds in. CCSD(T) is a composite estimate of its basis limit in a vacuum, with ωB97M-V's solvation energy added: Hartree–Fock in quadruple zeta, MP2's correlation extrapolated from triple and quadruple zeta (both by PySCF), and Psi4's DLPNO-CCSD(T) less its local MP2 in triple zeta, with its normal cut-offs, but for a tight one on pairs and looser ones on triples. The bases are jun-cc-pV(n+d)Z for H, B to F and Al to Cl, cc-pwCVnZ for the d block, and aug-cc-pwCVnZ less its highest diffuse shell for the heavier p block, with core potentials from Cu on. The d block's outer cores and the heavier p block's d shells are correlated, and other cores are frozen. On 14 small reactions of ours, the local approximation was 0.014 eV (0.6% of their mean size) from canonical CCSD(T) on average, and at most 0.04 eV (3%), and bound every complex a little too weakly.", "charges_and_bond_orders": "Charges, Wiberg's bond orders (both in intrinsic atomic orbitals) and frontier levels are ωB97M-V's in SMD. Atoms are numbered by their lines in that point's own structure, and angles are in degrees.", "free_energies": "A free energy adds to each method's energy the zero-point and thermal terms of a rigid rotor and harmonic oscillator, with Grimme's free-rotor entropy for soft modes, at 1 mol/L. Each state is the lowest arrangement that was found for it, with no symmetry number or entropy of conformers, so values are for one bond. Changes of conformer and of hydrogen bonds, the moves of protons away from an intermediate's centre or within the reactants' and products' complexes, and a metal's uptake of water are all taken to be fast.", "barriers_and_rates": "The barrier is the largest rise in free energy along the path, from the separate reactants, their complex, or any intermediate that is reached before that rise's top. B3LYP-D4, with estimated thermal terms, judges which minima off the path are so reached. But where such a minimum seemed deep enough to raise the barrier, and its way in lay within about 30 kJ/mol of that top, ωB97M-V at 25 °C settles it for all methods. Every method's barrier is along the path that is lowest by ωB97M-V, which needn't be its own lowest. Rates are Eyring's, with no tunnelling or recrossing. The continuum is that of pure water at 25 °C at every temperature, which is a rough stand-in for a hot or concentrated bath, and its own entropy is counted in the energy. Bringing molecules together costs a gas's entropy here, so a barrier from the separate reactants probably grows too fast with temperature, by roughly 15 kJ/mol in 100 K, and these rates give no reliable activation energy."}, "known_errors": "These calculations missed their check against measurements, in every method. On 31 measured rates of molecules in water, ωB97M-V's barriers are 13 kJ/mol (17%) off on average, which is over a hundredfold in rate. It orders 49 of 53 clearly different pairs of molecules' rates rightly, but its differences are about as far off as the measured ones are large. Against 19 etch rates of Si, Ge and their compounds, each taken as one site's barrier, it's 27 kJ/mol (30%) off, and orders only 16 of 21 clear pairs rightly, so it doesn't predict selectivities. Its 22 activation energies are 30 kJ/mol (51%) too low on average. No molecule tested an oxidation, fluoride's attack on Si, or any bond of Si or Ge but Si–O, and nothing tested HfO₂, ZrO₂, a low-k film or any III–V compound but AlN. For bonds of Ge, ωB97M-V rightly makes SiGe slower than Si in TMAH, but with a barrier 40 kJ/mol (46%) too high. That of Ge in H₂O₂ is 57 (83%) too high, which wrongly makes it slower than Si there, though it really etches far faster. In our oxidations by peroxides, ωB97M-V is on average 14 kJ/mol (about 12% of the barrier) above CCSD(T) at 100 highest saddles whose O–O is over 1.7 Å, by up to 49, but on average level with it at 292 shorter ones. So a barrier with a long O–O is probably too high, and its choice between two mechanisms with unlike O–O lengths is unreliable. The products' complex is the lowest oxidised form that was found, which may lie further steps beyond the last saddle. In our own tests, three new searches in place of the one, with an earlier and less thorough way of following them up, moved 102 barriers by 4 kJ/mol (6%) on average, 13 of them by over 10, and by at most 26. Converging and vibrating the structures again in a triple-zeta basis on every atom moved 21 smaller cases' barriers by 1.2 kJ/mol (1.4%) on average, and by at most 4. The forces leave out the grid's response. Adding it, on a finer grid, moved 34 structures' free energies by 0.3 kJ/mol on average (0.4% of a typical barrier), and by at most 3.", "separate_reactants": {"about": "The zero of every level is the cluster alone at 1 mol/L, and the etchant together with its waters at 1 mol/L, each in the continuum.", "cluster": {"centre": "Ge2", "centre's_charge": 0.97, "centre's_neighbours": [{"atoms": "Ge2–Si5", "group": "SiH₃, which leaves", "length_ang": 2.411, "bond_order": 0.93, "charge": 0.45}, {"atoms": "Ge2–F1", "group": "F", "length_ang": 1.804, "bond_order": 0.61, "charge": -0.59, "hydrogen_bonds_accepted": 0, "angle_from_the_leaving_atom": 105}, {"atoms": "Ge2–F3", "group": "F", "length_ang": 1.803, "bond_order": 0.61, "charge": -0.59, "hydrogen_bonds_accepted": 0, "angle_from_the_leaving_atom": 105}, {"atoms": "Ge2–Si4", "group": "SiH₃", "length_ang": 2.412, "bond_order": 0.93, "charge": 0.45, "angle_from_the_leaving_atom": 132}], "highest_filled_eV": -9.785, "lowest_empty_eV": 0.693}, "etchant_with_its_waters": {"molecules": "C₂H₄O₃ + 3 H₂O", "highest_filled_eV": -11.032}}, "mechanism": "oxidation in several steps", "lowest_path_found": [{"point": "the reactants' complex", "molecules": "GeSi₂H₆F₂ + C₂H₄O₃ + 3 H₂O", "free_energy_at_25_C_kJ_per_mol": {"ωB97M-V": 19.3, "PBE0-D3(BJ)": 23.4, "r²SCAN-D4": 19.0, "LC-ωPBE-D3(BJ)": 22.5, "ωB97M-V in C-PCM": 22.2}, "energy_without_thermal_terms_by_ωB97M-V_kJ_per_mol": -40.4, "centre": "Ge2", "centre's_charge": 0.94, "centre's_neighbours": [{"atoms": "Ge2–Si5", "group": "SiH₃, which leaves", "length_ang": 2.411, "bond_order": 0.93, "charge": 0.45}, {"atoms": "Ge2–F1", "group": "F", "length_ang": 1.816, "bond_order": 0.58, "charge": -0.61, "hydrogen_bonds_accepted": 0, "angle_from_the_leaving_atom": 104}, {"atoms": "Ge2–F3", "group": "F", "length_ang": 1.816, "bond_order": 0.58, "charge": -0.58, "hydrogen_bonds_accepted": 1, "angle_from_the_leaving_atom": 107}, {"atoms": "Ge2–Si4", "group": "SiH₃", "length_ang": 2.405, "bond_order": 0.93, "charge": 0.46, "angle_from_the_leaving_atom": 132}]}, {"point": "saddle 1", "what": "Between the two ends of its descents, Si5–O6 forms and H20 moves from O6 to O11.", "unstable_mode_per_cm": "492i", "that_mode_mostly_changes": ["O11–H20", "O6–H20"], "free_energy_at_25_C_kJ_per_mol": {"ωB97M-V": 51.9, "PBE0-D3(BJ)": 47.4, "r²SCAN-D4": 42.3, "LC-ωPBE-D3(BJ)": 54.6, "ωB97M-V in C-PCM": 57.1}, "energy_without_thermal_terms_by_ωB97M-V_kJ_per_mol": 3.5, "centre": "Ge2", "centre's_charge": 0.84, "centre's_neighbours": [{"atoms": "Ge2–Si5", "group": "SiH₃(O), which leaves", "length_ang": 2.519, "bond_order": 0.75, "charge": 0.61}, {"atoms": "Ge2–F1", "group": "F", "length_ang": 1.83, "bond_order": 0.59, "charge": -0.61, "hydrogen_bonds_accepted": 0, "angle_from_the_leaving_atom": 110}, {"atoms": "Ge2–F3", "group": "F", "length_ang": 1.855, "bond_order": 0.55, "charge": -0.59, "hydrogen_bonds_accepted": 1, "angle_from_the_leaving_atom": 106}, {"atoms": "Ge2–Si4", "group": "SiH₃", "length_ang": 2.434, "bond_order": 0.94, "charge": 0.41, "angle_from_the_leaving_atom": 138}], "other_changing_bonds": [{"atoms": "Si5–O6", "length_ang": 2.061, "bond_order": 0.27}, {"atoms": "O6–H20", "length_ang": 1.192, "bond_order": 0.43}, {"atoms": "O11–H20", "length_ang": 1.224, "bond_order": 0.4}]}, {"point": "intermediate 1", "what": "an intermediate with the bond whole", "molecules": "GeSi₂C₂H₉O₃F₂⁻ + H₃O⁺ + 2 H₂O", "free_energy_at_25_C_kJ_per_mol": {"ωB97M-V": 32.8, "PBE0-D3(BJ)": 37.3, "r²SCAN-D4": 30.6, "LC-ωPBE-D3(BJ)": 53.5, "ωB97M-V in C-PCM": 42.8}, "energy_without_thermal_terms_by_ωB97M-V_kJ_per_mol": -28.9, "centre": "Ge2", "centre's_charge": 0.62, "centre's_neighbours": [{"atoms": "Ge2–Si5", "group": "SiH₃(O), which leaves", "length_ang": 2.949, "bond_order": 0.34, "charge": 0.85}, {"atoms": "Ge2–F1", "group": "F", "length_ang": 1.923, "bond_order": 0.5, "charge": -0.59, "hydrogen_bonds_accepted": 1, "angle_from_the_leaving_atom": 96}, {"atoms": "Ge2–F3", "group": "F", "length_ang": 1.899, "bond_order": 0.53, "charge": -0.6, "hydrogen_bonds_accepted": 1, "angle_from_the_leaving_atom": 106}, {"atoms": "Ge2–Si4", "group": "SiH₃", "length_ang": 2.48, "bond_order": 0.95, "charge": 0.36, "angle_from_the_leaving_atom": 158}]}, {"point": "held point 1", "what": "No lower saddle was found for this part, in which Ge2–Si5 breaks. In its place this is the structure relaxed with Ge2–Si5 held apart, from which DFT falls to the bonded side when it's let go.", "force_left_on_that_bond_eV_per_ang": 0.11, "free_energy_at_25_C_kJ_per_mol": {"ωB97M-V": 52.7, "PBE0-D3(BJ)": 66.7, "r²SCAN-D4": 61.3, "LC-ωPBE-D3(BJ)": 79.2, "ωB97M-V in C-PCM": 74.1}, "energy_without_thermal_terms_by_ωB97M-V_kJ_per_mol": -2.8, "centre": "Ge2", "centre's_charge": 0.52, "centre's_neighbours": [{"atoms": "Ge2–Si5", "group": "SiH₃(O), which leaves", "length_ang": 3.906, "bond_order": 0.05, "charge": 0.98}, {"atoms": "Ge2–F1", "group": "F", "length_ang": 1.955, "bond_order": 0.47, "charge": -0.59, "hydrogen_bonds_accepted": 1, "angle_from_the_leaving_atom": 81}, {"atoms": "Ge2–F3", "group": "F", "length_ang": 1.885, "bond_order": 0.56, "charge": -0.65, "hydrogen_bonds_accepted": 0, "angle_from_the_leaving_atom": 92}, {"atoms": "Ge2–Si4", "group": "SiH₃", "length_ang": 2.516, "bond_order": 0.96, "charge": 0.31, "angle_from_the_leaving_atom": 171}]}, {"point": "intermediate 2", "what": "an intermediate with the bond broken and nothing in its place", "molecules": "SiC₂H₆O₃ + GeSiH₃F₂⁻ + H₃O⁺ + 2 H₂O", "free_energy_at_25_C_kJ_per_mol": {"ωB97M-V": 34.3, "PBE0-D3(BJ)": 41.2, "r²SCAN-D4": 34.6, "LC-ωPBE-D3(BJ)": 57.6, "ωB97M-V in C-PCM": 43.8}, "energy_without_thermal_terms_by_ωB97M-V_kJ_per_mol": -27.6, "centre": "Ge2", "centre's_charge": 0.59, "centre's_neighbours": [{"atoms": "Ge2–Si5", "group": "SiH₃(O), which leaves", "length_ang": 3.109, "bond_order": 0.25, "charge": 0.89}, {"atoms": "Ge2–F1", "group": "F", "length_ang": 1.932, "bond_order": 0.5, "charge": -0.59, "hydrogen_bonds_accepted": 1, "angle_from_the_leaving_atom": 93}, {"atoms": "Ge2–F3", "group": "F", "length_ang": 1.907, "bond_order": 0.53, "charge": -0.6, "hydrogen_bonds_accepted": 1, "angle_from_the_leaving_atom": 105}, {"atoms": "Ge2–Si4", "group": "SiH₃", "length_ang": 2.493, "bond_order": 0.95, "charge": 0.35, "angle_from_the_leaving_atom": 161}]}, {"point": "saddle 2", "what": "Between the two ends of its descents, Ge2–O6 forms, O6–O7 breaks and H29 moves from O12 to O10.", "unstable_mode_per_cm": "179i", "that_mode_mostly_changes": ["Ge2–O6", "O6–O7"], "free_energy_at_25_C_kJ_per_mol": {"ωB97M-V": 63.4, "PBE0-D3(BJ)": 62.4, "r²SCAN-D4": 39.6, "LC-ωPBE-D3(BJ)": 94.9, "ωB97M-V in C-PCM": 70.8}, "energy_without_thermal_terms_by_ωB97M-V_kJ_per_mol": 5.0, "centre": "Ge2", "centre's_charge": 0.62, "centre's_neighbours": [{"atoms": "Ge2–Si5", "group": "SiH₃(O), which leaves", "length_ang": 3.111, "bond_order": 0.2, "charge": 0.91}, {"atoms": "Ge2–F1", "group": "F", "length_ang": 1.917, "bond_order": 0.5, "charge": -0.58, "hydrogen_bonds_accepted": 1, "angle_from_the_leaving_atom": 107}, {"atoms": "Ge2–F3", "group": "F", "length_ang": 1.886, "bond_order": 0.55, "charge": -0.6, "hydrogen_bonds_accepted": 1, "angle_from_the_leaving_atom": 127}, {"atoms": "Ge2–Si4", "group": "SiH₃", "length_ang": 2.492, "bond_order": 0.94, "charge": 0.35, "angle_from_the_leaving_atom": 131}, {"atoms": "Ge2–O6", "group": "O(O)(Si)", "length_ang": 2.884, "bond_order": 0.08, "charge": -0.51, "hydrogen_bonds_accepted": 1, "angle_from_the_leaving_atom": 33}], "other_changing_bonds": [{"atoms": "O6–O7", "length_ang": 1.537, "bond_order": 0.88}]}, {"point": "the products' complex", "molecules": "GeSi₂H₈O₂F₂ + C₂H₄O₂ + 2 H₂O", "free_energy_at_25_C_kJ_per_mol": {"ωB97M-V": -436.8, "PBE0-D3(BJ)": -410.6, "r²SCAN-D4": -423.9, "LC-ωPBE-D3(BJ)": -430.9, "ωB97M-V in C-PCM": -433.1}, "energy_without_thermal_terms_by_ωB97M-V_kJ_per_mol": -507.1, "centre": "Ge2", "centre's_charge": 1.39, "centre's_neighbours": [{"atoms": "Ge2–Si5", "group": "SiH₃(O), which leaves", "length_ang": 3.182, "bond_order": 0, "charge": 1.01}, {"atoms": "Ge2–F1", "group": "F", "length_ang": 1.837, "bond_order": 0.53, "charge": -0.63, "hydrogen_bonds_accepted": 0}, {"atoms": "Ge2–F3", "group": "F", "length_ang": 1.785, "bond_order": 0.61, "charge": -0.58, "hydrogen_bonds_accepted": 0}, {"atoms": "Ge2–Si4", "group": "SiH₃", "length_ang": 2.39, "bond_order": 0.91, "charge": 0.46}, {"atoms": "Ge2–O6", "group": "O(Si)", "length_ang": 1.79, "bond_order": 0.72, "charge": -0.95, "hydrogen_bonds_accepted": 1}, {"atoms": "Ge2–O12", "group": "OH₂", "length_ang": 2.243, "bond_order": 0.26, "charge": -0.72, "hydrogen_bonds_accepted": 0}]}], "barrier": {"at_25_C_kJ_per_mol": {"ωB97M-V": 63.4, "PBE0-D3(BJ)": 66.7, "r²SCAN-D4": 61.3, "LC-ωPBE-D3(BJ)": 94.9, "ωB97M-V in C-PCM": 74.1}, "range_over_the_methods_kJ_per_mol": 33.6, "that_range_as_percent_of_ωB97M-V's_barrier": 53, "by_ωB97M-V_it_runs": "from the separate reactants to saddle 2", "its_parts_by_ωB97M-V_kJ_per_mol": {"energy_in_a_vacuum": -11.0, "the_continuum": 16.0, "zero_point_energy": 4.0, "thermal_enthalpy": -1.7, "minus_T_times_entropy": 56.0}, "the_same_rise_by_the_structures'_B3LYP-D4_kJ_per_mol": 44.3}, "rates": [{"celsius": 25, "barrier_by_ωB97M-V_kJ_per_mol": 63.4, "log10_of_the_rate_per_second_with_1_mol_per_L_of_etchant": {"ωB97M-V": 1.7, "PBE0-D3(BJ)": 1.1, "r²SCAN-D4": 2.1, "LC-ωPBE-D3(BJ)": -3.8, "ωB97M-V in C-PCM": -0.2}, "log10_of_the_dilute_rate_constant_from_the_separate_reactants_by_ωB97M-V_L_per_mol_s": 1.7}, {"celsius": 80, "barrier_by_ωB97M-V_kJ_per_mol": 74.1, "log10_of_the_rate_per_second_with_1_mol_per_L_of_etchant": {"ωB97M-V": 1.9, "PBE0-D3(BJ)": 1.5, "r²SCAN-D4": 2.4, "LC-ωPBE-D3(BJ)": -2.7, "ωB97M-V in C-PCM": 0.5}}], "other_minima": [{"point": "intermediate 3", "what": "an adduct", "molecules": "GeSi₂C₂H₉O₃F₂⁻ + H₃O⁺ + 2 H₂O", "free_energy_at_25_C_kJ_per_mol": {"ωB97M-V": 41.7, "PBE0-D3(BJ)": 40.7, "r²SCAN-D4": 30.9, "LC-ωPBE-D3(BJ)": 43.2, "ωB97M-V in C-PCM": 50.8}, "energy_without_thermal_terms_by_ωB97M-V_kJ_per_mol": -17.8, "centre": "Ge2", "centre's_charge": 0.93, "centre's_neighbours": [{"atoms": "Ge2–Si5", "group": "SiH₃, which leaves", "length_ang": 2.403, "bond_order": 0.94, "charge": 0.44}, {"atoms": "Ge2–F1", "group": "F", "length_ang": 1.881, "bond_order": 0.49, "charge": -0.66, "hydrogen_bonds_accepted": 0, "angle_from_the_leaving_atom": 96}, {"atoms": "Ge2–F3", "group": "F", "length_ang": 1.831, "bond_order": 0.55, "charge": -0.57, "hydrogen_bonds_accepted": 1, "angle_from_the_leaving_atom": 113}, {"atoms": "Ge2–Si4", "group": "SiH₃", "length_ang": 2.399, "bond_order": 0.94, "charge": 0.43, "angle_from_the_leaving_atom": 134}, {"atoms": "Ge2–O6", "group": "O(O)", "length_ang": 2.2, "bond_order": 0.29, "charge": -0.49, "hydrogen_bonds_accepted": 1, "angle_from_the_leaving_atom": 89}]}], "ways_into_side_wells": [{"from": "the reactants' complex", "to": "intermediate 3", "point": "saddle 3", "what": "Between the two ends of its descents, Ge2–O6 forms and H20 moves from O6 to O13.", "unstable_mode_per_cm": "350i", "that_mode_mostly_changes": ["O6–H20", "O13–H20"], "free_energy_at_25_C_kJ_per_mol": {"ωB97M-V": 33.8, "PBE0-D3(BJ)": 33.0, "r²SCAN-D4": 23.8, "LC-ωPBE-D3(BJ)": 35.0, "ωB97M-V in C-PCM": 41.0}, "energy_without_thermal_terms_by_ωB97M-V_kJ_per_mol": -18.5, "note": "By ωB97M-V, with the thermal terms, it lies under a neighbouring minimum, and so is no barrier from that side.", "centre": "Ge2", "centre's_charge": 0.93, "centre's_neighbours": [{"atoms": "Ge2–Si5", "group": "SiH₃, which leaves", "length_ang": 2.404, "bond_order": 0.94, "charge": 0.44}, {"atoms": "Ge2–F1", "group": "F", "length_ang": 1.858, "bond_order": 0.52, "charge": -0.64, "hydrogen_bonds_accepted": 0, "angle_from_the_leaving_atom": 98}, {"atoms": "Ge2–F3", "group": "F", "length_ang": 1.824, "bond_order": 0.56, "charge": -0.57, "hydrogen_bonds_accepted": 1, "angle_from_the_leaving_atom": 112}, {"atoms": "Ge2–Si4", "group": "SiH₃", "length_ang": 2.401, "bond_order": 0.94, "charge": 0.44, "angle_from_the_leaving_atom": 134}, {"atoms": "Ge2–O6", "group": "O(O)", "length_ang": 2.324, "bond_order": 0.23, "charge": -0.46, "hydrogen_bonds_accepted": 1, "angle_from_the_leaving_atom": 86}], "other_changing_bonds": [{"atoms": "O6–H20", "length_ang": 1.257, "bond_order": 0.38}, {"atoms": "O13–H20", "length_ang": 1.163, "bond_order": 0.46}]}], "net_reaction": {"about": "That bond's reaction with the neutral reagent, between separate molecules in the continuum with no explicit water, each at 1 mol/L but for water, which is pure. The path's own products may differ from these, as by taking up water. Against eight measured equilibria, ωB97M-V's net reactions are 28 kJ/mol (109%) too favourable for the four in which HF replaces a borate's OH, and 6 (47%) off on average for the rest.", "smiles": "CC(=O)OO + [F][Ge]([F])([SiH3])[SiH3] >> CC(=O)O + [F][Ge]([F])([SiH3])[O][SiH3]", "free_energy_at_25_C_kJ_per_mol": {"ωB97M-V": -452.8, "PBE0-D3(BJ)": -428.8, "r²SCAN-D4": -434.6, "LC-ωPBE-D3(BJ)": -447.9, "CCSD(T)": -459.4, "ωB97M-V in C-PCM": -452.3}, "energy_without_thermal_terms_by_ωB97M-V_kJ_per_mol": -459.4}, "other_saddles_or_held_points": {"about": "These are the structures' own B3LYP-D4 energies, with no thermal terms, above the reactants' complex. None is on the paths above.", "list": [{"between": ["the reactants' complex", "the products' complex"], "is_a_saddle": true, "energy_kJ_per_mol": 48.3, "changing_bonds_ang": ["Ge–Si 2.56", "Ge–O 2.70", "Si–O 1.84", "O–O 1.49", "O–H 1.64", "O–H 1.03", "O–H 1.54"]}, {"between": ["intermediate 3", "intermediate 1"], "is_a_saddle": true, "energy_kJ_per_mol": 50.3, "changing_bonds_ang": ["Ge–O 2.88", "Si–O 2.36"]}, {"between": ["the products' complex", "intermediate 3"], "is_a_saddle": true, "energy_kJ_per_mol": 56.1, "changing_bonds_ang": ["Ge–Si 2.51", "Ge–O 3.17", "Si–O 2.32", "O–O 1.67"]}]}, "starts_in_the_search": 13553, "series": ["Ge–SiH₃, with F or SiH₃ on the centre, in which what changes is the number of SiH₃ groups on the centre", "Ge(SiH₃)–SiH₃, with H or F on the centre, in which what changes is the number of F groups on the centre", "Ge(SiH₃)–SiH₃, with OH or F on the centre, in which what changes is the number of F groups on the centre", "MF₂ with two M′H₃ groups, one of which leaves, in which what changes is the elements M and M′", "Ge(SiH₃)F₂–SiH₃ with each etchant"], "structures_ang": {"the separate cluster": ["F -0.388 0.747 -2.082", "Ge -0.264 -0.148 -0.521", "F -1.171 -1.633 -0.996", "Si -1.707 1.020 1.019", "Si 2.043 -0.828 -0.354", "H -3.036 1.134 0.375", "H -1.114 2.354 1.272", "H -1.778 0.223 2.265", "H 2.376 -1.550 -1.605", "H 2.866 0.393 -0.201", "H 2.173 -1.712 0.828"], "the reactants' complex": ["F 1.858 2.215 3.230", "Ge 1.154 1.521 1.707", "F -0.021 0.418 2.544", "Si -0.132 3.299 0.723", "Si 2.923 0.131 0.840", "O -0.266 0.346 -0.287", "O 0.130 0.236 -1.650", "C 0.536 -1.018 -1.970", "C 1.056 -1.056 -3.372", "O 0.499 -1.949 -1.193", "O -0.438 -2.175 1.489", "O -2.819 0.207 -0.362", "O -3.149 -1.959 1.208", "H 0.272 3.425 -0.696", "H 0.155 4.556 1.456", "H -1.563 2.940 0.845", "H 2.901 0.191 -0.638", "H 2.689 -1.249 1.324", "H 4.204 0.664 1.363", "H -0.123 -2.016 0.574", "H 2.156 -1.020 -3.319", "H 0.760 -2.006 -3.837", "H 0.700 -0.203 -3.964", "H -2.179 -2.134 1.327", "H -0.269 -1.329 1.943", "H -3.204 0.977 0.085", "H -1.293 0.303 -0.331", "H -3.497 -2.739 0.750", "H -3.040 -0.577 0.211"], "saddle 1": ["F 1.143 3.818 1.163", "Ge 0.094 2.411 1.683", "F -1.488 3.125 1.029", "Si -0.191 2.918 4.046", "Si 0.591 0.393 0.260", "O 0.974 -1.142 -1.062", "O 0.907 -2.416 -0.410", "C 2.113 -3.043 -0.364", "C 1.987 -4.343 0.372", "O 3.124 -2.582 -0.844", "O -0.643 -1.335 -2.848", "O -2.132 2.603 -1.584", "O -2.701 -0.019 -1.994", "H -1.250 2.047 4.617", "H -0.581 4.343 4.206", "H 1.085 2.669 4.766", "H 1.788 -0.033 1.011", "H 0.725 1.202 -0.973", "H -0.697 -0.253 0.589", "H 0.190 -1.241 -1.955", "H 2.494 -4.231 1.344", "H 0.941 -4.625 0.538", "H 2.510 -5.122 -0.200", "H -0.297 -0.916 -3.654", "H -1.466 -0.803 -2.567", "H -1.916 2.811 -0.650", "H -3.467 -0.033 -2.589", "H -1.339 2.855 -2.082", "H -2.498 0.943 -1.846"], "intermediate 1": ["F 2.402 1.544 0.983", "Ge 2.669 0.379 -0.523", "F 2.751 -1.159 0.587", "Si 5.125 0.718 -0.516", "Si -0.102 0.496 -1.525", "O -1.815 0.776 -1.818", "O -2.493 -0.481 -2.011", "C -3.241 -0.843 -0.945", "C -3.986 -2.111 -1.230", "O -3.293 -0.207 0.088", "O 0.312 1.022 2.379", "O 0.612 -1.497 2.175", "O -1.880 1.818 1.337", "H 5.815 -0.277 -1.387", "H 5.486 2.072 -1.031", "H 5.698 0.591 0.855", "H 0.185 1.923 -1.290", "H -0.149 -0.438 -0.385", "H 0.402 -0.091 -2.780", "H -0.107 -1.903 1.664", "H -3.687 -2.560 -2.184", "H -3.808 -2.812 -0.402", "H -5.062 -1.874 -1.253", "H 1.101 1.333 1.838", "H -0.557 1.343 1.923", "H 0.352 -0.012 2.328", "H -1.774 2.599 0.771", "H -2.347 1.149 0.785", "H 1.391 -1.495 1.570"], "held point 1": ["F 2.019 1.605 0.948", "Ge 3.120 1.231 -0.624", "F 3.228 -0.595 -0.170", "Si 5.208 1.799 0.660", "Si -0.411 0.776 -2.231", "O -2.045 0.279 -2.415", "O -2.528 -0.204 -1.146", "C -2.710 -1.564 -1.131", "C -3.323 -1.977 0.171", "O -2.424 -2.271 -2.065", "O 0.095 0.210 1.763", "O 0.180 -2.131 0.699", "O -2.152 1.369 1.315", "H 6.454 1.389 -0.060", "H 5.355 3.268 0.910", "H 5.269 1.141 2.002", "H -0.357 1.873 -1.247", "H 0.376 -0.392 -1.791", "H -0.097 1.213 -3.605", "H -0.572 -2.684 0.966", "H -4.409 -2.081 0.012", "H -2.914 -2.956 0.455", "H -3.148 -1.239 0.962", "H 0.865 0.766 1.403", "H -0.791 0.685 1.560", "H 0.104 -0.707 1.307", "H -2.038 2.317 1.139", "H -2.507 0.997 0.487", "H 0.152 -2.120 -0.272"], "intermediate 2": ["F 2.414 1.553 0.924", "Ge 2.752 0.382 -0.576", "F 2.815 -1.154 0.552", "Si 5.215 0.749 -0.439", "Si -0.191 0.500 -1.570", "O -1.900 0.779 -1.790", "O -2.579 -0.479 -1.980", "C -3.303 -0.851 -0.898", "C -4.058 -2.112 -1.181", "O -3.326 -0.224 0.141", "O 0.347 0.997 2.324", "O 0.650 -1.519 2.083", "O -1.878 1.803 1.360", "H 5.964 -0.235 -1.275", "H 5.597 2.106 -0.930", "H 5.726 0.623 0.957", "H 0.156 1.910 -1.319", "H -0.136 -0.439 -0.437", "H 0.307 -0.069 -2.837", "H -0.055 -1.907 1.541", "H -3.776 -2.555 -2.144", "H -3.870 -2.821 -0.362", "H -5.132 -1.869 -1.186", "H 1.124 1.317 1.770", "H -0.534 1.323 1.897", "H 0.387 -0.036 2.259", "H -1.798 2.590 0.799", "H -2.363 1.137 0.820", "H 1.445 -1.500 1.497"], "saddle 2": ["F 0.561 -2.484 0.058", "Ge 0.465 -1.637 -1.659", "F -1.374 -2.019 -1.835", "Si 1.213 -3.682 -2.870", "Si 1.793 1.159 -1.350", "O 0.267 1.012 -0.538", "O -0.067 2.352 0.137", "C 0.312 2.394 1.414", "C -0.046 3.709 2.042", "O 0.894 1.486 1.986", "O -2.507 0.144 -0.619", "O 0.055 -1.023 2.072", "O -2.398 -0.589 1.953", "H 0.483 -4.895 -2.402", "H 0.986 -3.550 -4.338", "H 2.671 -3.921 -2.666", "H 2.807 0.198 -0.865", "H 1.665 1.140 -2.821", "H 2.227 2.517 -0.938", "H 0.295 -1.600 1.279", "H -0.599 3.508 2.971", "H 0.894 4.221 2.303", "H -0.639 4.343 1.371", "H -1.652 0.614 -0.655", "H -2.308 -0.686 -1.103", "H -2.934 -1.385 2.095", "H -2.534 -0.330 0.995", "H -0.996 -0.875 2.047", "H 0.466 -0.122 1.938"], "the products' complex": ["F 0.092 -1.765 -2.808", "Ge -0.067 -1.885 -0.981", "F -0.418 -3.632 -1.067", "Si 2.132 -1.081 -0.498", "Si -3.001 -1.092 -0.039", "O -1.623 -1.000 -0.960", "O 0.051 1.299 0.552", "C 0.712 2.245 0.123", "C 1.806 2.914 0.899", "O 0.529 2.723 -1.091", "O -1.326 1.396 -2.373", "O -0.506 -2.294 1.179", "O 0.024 -0.240 2.765", "H 2.306 0.168 -1.268", "H 3.030 -2.143 -1.010", "H 2.310 -0.882 0.952", "H -2.817 -0.443 1.279", "H -4.037 -0.355 -0.801", "H -3.427 -2.498 0.145", "H -1.449 0.528 -1.925", "H 1.714 2.685 1.968", "H 1.799 4.000 0.729", "H 2.770 2.524 0.531", "H -0.187 2.195 -1.585", "H -1.067 1.179 -3.282", "H -0.277 -1.565 1.832", "H -0.095 -3.108 1.512", "H 0.124 0.431 2.044", "H 0.899 -0.302 3.178"], "intermediate 3": ["F 2.739 -0.512 2.912", "Ge 1.442 -0.121 1.608", "F 1.038 -1.904 1.520", "Si 2.978 0.484 -0.134", "Si -0.013 1.118 3.064", "O -0.160 -0.123 0.100", "O -0.480 1.251 -0.137", "C -1.781 1.466 -0.394", "C -2.062 2.933 -0.522", "O -2.608 0.577 -0.493", "O -2.488 -1.623 -2.277", "O 1.248 -3.386 -0.784", "O 0.078 -1.424 -1.999", "H 4.271 0.916 0.448", "H 2.400 1.576 -0.952", "H 3.184 -0.719 -0.979", "H -1.431 0.897 2.695", "H 0.226 0.673 4.459", "H 0.322 2.559 2.943", "H 0.007 -0.795 -1.144", "H -2.667 3.102 -1.425", "H -1.141 3.527 -0.559", "H -2.659 3.239 0.352", "H -0.893 -1.643 -2.201", "H -2.648 -0.925 -1.606", "H 1.274 -2.945 0.092", "H 2.177 -3.510 -1.037", "H -2.889 -2.427 -1.911", "H 0.537 -2.260 -1.640"], "saddle 3": ["F 2.786 -0.536 2.967", "Ge 1.510 -0.150 1.672", "F 1.056 -1.913 1.556", "Si 2.982 0.450 -0.127", "Si -0.026 1.087 3.048", "O -0.179 -0.127 0.077", "O -0.490 1.241 -0.196", "C -1.802 1.465 -0.412", "C -2.069 2.933 -0.550", "O -2.637 0.582 -0.464", "O -2.524 -1.605 -2.285", "O 1.298 -3.375 -0.781", "O 0.089 -1.361 -1.984", "H 4.306 0.827 0.425", "H 2.397 1.584 -0.878", "H 3.116 -0.734 -1.010", "H -1.421 0.739 2.692", "H 0.247 0.751 4.466", "H 0.216 2.532 2.819", "H -0.022 -0.715 -1.024", "H -2.792 3.091 -1.362", "H -1.149 3.502 -0.732", "H -2.526 3.278 0.392", "H -0.861 -1.600 -2.203", "H -2.677 -0.922 -1.600", "H 1.310 -2.941 0.098", "H 2.231 -3.477 -1.025", "H -2.915 -2.416 -1.926", "H 0.549 -2.193 -1.654"]}, "run_times": ["search by a learned potential (OrbMol-v2) plus a model of solvation, 3 runs (29 atoms): 367 to 761 s each on 32 vCPUs (AMD EPYC).", "convergence of saddles, with the descents to their ends, by B3LYP-D4 in C-PCM water, in PySCF, 8 runs (29 atoms): 578 to 2,068 s each on 16 vCPUs (AMD EPYC, Intel Xeon).", "relaxation of the lowest candidates by B3LYP-D4 in C-PCM water, in PySCF, 6 runs (29 atoms): 129 to 847 s each on 16 vCPUs (AMD EPYC, Intel Xeon).", "vibrations by B3LYP-D4 in C-PCM water, in PySCF, 9 runs (29 atoms): 663 to 960 s each on 32 vCPUs (AMD EPYC, Intel Xeon).", "def2-TZVPD single points in PySCF, in four functionals in SMD water, and in ωB97M-V also in C-PCM and a vacuum, 11 runs (29 atoms): 713 to 1,129 s each on 8 vCPUs (AMD EPYC, Intel Xeon).", "search by a learned potential (OrbMol-v2) plus a model of solvation, 4 runs (11 to 18 atoms): 32 to 634 s each on 16 vCPUs (AMD EPYC, Intel Xeon).", "relaxation of the lowest candidates by B3LYP-D4 in C-PCM water, in PySCF, 5 runs (8 to 18 atoms): 30 to 378 s each on 4 vCPUs (AMD EPYC, Intel Xeon).", "vibrations by B3LYP-D4 in C-PCM water, in PySCF, 3 runs (8 to 11 atoms): 50 to 208 s each on 4 vCPUs (AMD EPYC).", "vibrations by B3LYP-D4 in C-PCM water, in PySCF, 2 runs (12 to 18 atoms): 148 to 214 s each on 16 vCPUs (AMD EPYC).", "search by a learned potential (OrbMol-v2) plus a model of solvation, 2 runs (8 to 9 atoms): 22 to 279 s each on 4 vCPUs (AMD EPYC).", "def2-TZVPD single points in PySCF, in four functionals in SMD water, and in ωB97M-V also in C-PCM and a vacuum, 5 runs (8 to 18 atoms): 44 to 325 s each on 4 vCPUs (AMD EPYC)."]}